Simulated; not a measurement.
{"property": "capture of carriers at a defect's level", "host": "bixbyite In₂O₃", "formula": "In2O3", "space_group": "Ia-3", "defect": "Cr on a site of In", "symbol": "Cr_In", "level": "(+1/0)", "lies_on": "site 1 of In's 2 kinds (6 O at a mean 2.18 Å in the crystal)", "method": "Every value is calculated by DFT, and not measured, in our plane-wave PAW DFT code. Each is under its method's name: the screened hybrid HSE06; DD-r²SCAN, which is r²SCAN with a share of 1/ε∞ = 0.232 of unscreened exact exchange; the middle-range hybrid HISS; or plain r²SCAN, whose gap is too narrow. The cell has 160 sites, on r²SCAN's lattice, with one mean-value k-point and smooth cutoffs centred on 510 eV (HSE06 and HISS) and 540 eV (DD-r²SCAN and r²SCAN). Each charge's start came from a search of many sites, shapes and spins in r²SCAN and HSE06. HSE06 relaxed those starts. To find two states that a downhill path joins, one charge's structure is then given the other charge and relaxed. Each method relaxed both states at those spins, and followed each along the line through the minima, with closed shells kept unpolarised. Lower electronic states were searched for at both minima's structures, and not at the other points. The points take a looser SCF tolerance than the default, which moved a test's energy by under 0.2 meV. Where the carrier leaves its orbital on the defect, the difference of the two curves is extended as a straight line. Levels have Kumagai and Oba's correction (Phys. Rev. B 89, 195205), and count from that method's own band edges. The ions beyond the cell are added, as a second vibration that a point charge displaces, to the relaxation energies, Huang–Rhys factors, light, barriers and cross-sections. Cross-sections follow Alkauskas, Yan and Van de Walle (Phys. Rev. B 90, 075202), on each method's anharmonic curves. All take HSE06's electron–phonon coupling with the bands within 26 meV of the edge, uncorrected for the cell's charge, and a point charge's Sommerfeld factor at HSE06's harmonic mean mass. That analysis is by our own code. There is no spin–orbit coupling, dispersion term, vibrational entropy or narrowing of the gap by vibrations.", "lab_check": {"result": "This kind missed most of the marks that were set before it was compared with measurements. Only its levels passed. The figures are HSE06's, mostly for Si, Ge and GaN, and no gate oxide or silicon nitride was checked.", "levels": "Passed in HSE06 and DD-r²SCAN, and missed in the other two. 55 of 57 were found, and missed by 0.13 eV on average (10% of the gap), and by up to 0.67. DD-r²SCAN's missed by 0.13, HISS's by 0.18 and r²SCAN's by 0.28. Differences within a host missed by 0.14 eV, which is 90% of their mean size, though those over 0.2 eV had the right sign in 93% of pairs. The only three in oxides (Ga₂O₃ and ZnO) were all about 0.4 eV too shallow (34 to 71% of their depth). HSE06's gaps of GaN and AlN are 8% too narrow, and the other hybrids' 5 to 16% too wide. Oxides' gaps may be further off.", "relaxation_energies": "Missed. 20 were too large by 0.17 eV on average (53% of the measured mean), as an offset and not a factor, and the other hybrids' were larger still. In GaN about 0.07 eV of that comes from how the measured ones are defined. Changes within a host were good to 28%, and those over 0.1 eV had the right sign in 96% of pairs. Ten phonon energies were 37% too low, largely as they leave out the ions beyond the cell.", "light": "Missed. All 16 energies were too low, by 0.45 eV on average (17%; DD-r²SCAN's missed by 12% and HISS's by 11%) and by up to 1.3 in ZnO, though changes over 0.2 eV within a host all had the right sign. Ten widths in GaN were within 11% on average, but their order was unreliable.", "cross_sections": "Missed badly. 30 of 44 got a value. The 16 that release under three times their relaxation energy were off by a median factor of 10, and by up to 10⁵. The other 14 were off by a median factor of about 6,000, and by up to 10¹⁰ or more, nearly all too low, as were all 7 at attractive centres.", "barriers": "Missed. The cross-sections' own had a value for only 11, which missed by 0.02 eV on average, or as much as their size. Of the 16 classical barriers on the curves, 8 were under 0.1 eV, and the rest were 0.12 to 2.3 eV. So a high barrier or a small cross-section here doesn't show that the real capture is slow."}, "known_error": "A random sample, of 69 levels of 25 defects, was repeated in HSE06 in a cell about twice as large, at one k-point. In gaps over 2 eV the levels moved by 0.3% of the gap on average, the relaxation energies by 1.5% of their mean and the barriers by 5% of theirs. In narrower gaps those were 1.3%, 7% and 27%, the last mostly in a few cases. Cross-sections typically moved under twofold, but at worst by over 10⁵ (in Ge). By the later, fuller set of those repeats, about one in nine distances between the minima, and one in seven Huang–Rhys factors, moved by 10% or more. Searching 26 crossings in all coordinates changed their barriers by about 20% of their mean, and lowered 5 by over 0.1 eV. In a small cell, VASP's HSE06 repeated 172 sums of the two relaxation energies to 0.3% of their mean in the wider gaps, and to 0.5% in the narrower. In one more it ended in another electronic state, and was 55% higher. A barrier that rests on an extended curve is rough. Searching 47 defects again, with three times the random moves, found a state that was over 0.1 eV lower at 5 of their 154 stable charges (3%), all in oxides.", "definitions": "Q is the mass-weighted distance along the straight line from the higher charge's minimum (x = 0) to the lower's (x = 1). A charge's relaxation energy is its energy at the other's structure above its own minimum. Its phonon energy is from the cell's curvature along Q about that minimum, and its Huang–Rhys factor counts the phonons in its relaxation. A barrier on the curves is the least classical energy at which the two states meet, with the carrier at its band's edge. Tunnelling or a crossing off the line can make a real activation energy far lower, and a repulsive centre's field adds to it. Marcus's is (released − λ)²/4λ, for the mean relaxation energy λ, where the two are within twofold. A capture is inverted if it releases more than the final charge's relaxation energy. Light's energies are vertical ones, between the level and that band's edge. They're given where they lie in the gap and both charges keep the carrier on the defect, and don't show that it glows. A width is at half height, for a Gaussian. It takes one vibration along the line for all those in the cell, and so is narrower than they would give wherever soft and stiff ones both take part. A cross-section is for direct capture by many phonons alone, into one final structure, and is the coefficient over √(3kT/m), with the density-of-states mass. It leaves out capture through excited or hydrogen-like states, other vibrations, Auger capture and light, so a real one can be far larger. The carrier is taken to be in its band, though many oxides trap holes by themselves. A host's atom between the sites, with an empty site beside it, has sometimes just swung aside by about 1 Å, with its bonds whole. A small v is a vacancy.", "notes_with_values_in_HSE06_unless_they_name_another_method": ["In this host HSE06 traps a hole with no defect, about 0.12 eV from its band's edge. So a defect binds one only by as much as its level is deeper than that.", "Some of these results are doubtful; see the notes after them."], "band_gap_eV": {"HSE06": 2.6, "DD-r²SCAN": 3.52, "HISS": 3.55, "r²SCAN": 1.67}, "level_above_valence_band_eV": {"HSE06": 1.0, "DD-r²SCAN": 1.18, "HISS": 1.06, "r²SCAN": 0.74}, "distance_between_the_minima_u½Å": {"HSE06": 1.51, "DD-r²SCAN": 1.52, "HISS": 1.58, "r²SCAN": 1.39}, "longest_move_of_an_atom_Å": {"HSE06": 0.14, "DD-r²SCAN": 0.14, "HISS": 0.14, "r²SCAN": 0.13}, "part_of_each_relaxation_energy_from_ions_beyond_the_cell_eV": 0.22, "states": [{"charge": 1, "net_spin_μB": 2, "structure_in_HSE06": "One Cr lies on a 6-fold site of In, with 6 O at 1.92 to 2.02 Å.", "relaxation_is_a_rough_one_from_an_extended_curve_in": "r²SCAN", "relaxation_energy_eV": {"HSE06": 0.86, "DD-r²SCAN": 0.91, "HISS": 1.0, "r²SCAN": 0.69}, "phonon_energy_meV": {"HSE06": 52, "DD-r²SCAN": 53, "HISS": 54, "r²SCAN": 49}, "Huang_Rhys_factor": {"HSE06": 15.0, "DD-r²SCAN": 16.0, "HISS": 17.0, "r²SCAN": 13.0}}, {"charge": 0, "net_spin_μB": 3, "structure_in_HSE06": "One Cr lies on a 6-fold site of In, with 6 O at 2.05 Å.", "relaxation_energy_eV": {"HSE06": 0.93, "DD-r²SCAN": 0.98, "HISS": 1.06, "r²SCAN": 0.78}, "phonon_energy_meV": {"HSE06": 49, "DD-r²SCAN": 51, "HISS": 51, "r²SCAN": 48}, "Huang_Rhys_factor": {"HSE06": 17.0, "DD-r²SCAN": 18.0, "HISS": 19.0, "r²SCAN": 15.0}}], "electron_capture": {"reaction": "Cr_In(+1) + e⁻ → Cr_In(0)", "centre": "attractive", "energy_released_eV": {"HSE06": 1.6, "DD-r²SCAN": 2.34, "HISS": 2.48, "r²SCAN": 0.93}, "barrier_on_the_curves_eV": {"r²SCAN": 0.01}, "Marcus's_barrier_eV": {"HSE06": 0.14, "DD-r²SCAN": 0.51, "HISS": 0.52, "r²SCAN": 0.01}, "emitted_light_eV": {"HSE06": 0.67, "DD-r²SCAN": 1.36, "HISS": 1.43, "r²SCAN": 0.15}, "its_width_at_0_K_eV": {"DD-r²SCAN": 0.56, "HISS": 0.59}, "absorbed_light_that_frees_the_carrier_eV": {"HSE06": 2.46, "DD-r²SCAN": 3.25, "HISS": 3.48}, "doubts_on_the_cross_section": "With the coupling at Cr_In(+1) instead, HSE06 gives 7.9e-16 cm². An attractive centre often captures much faster through its hydrogen-like states.", "direct_multiphonon_cross_section_at_300_K_cm²": {"HSE06": 1.7e-17, "DD-r²SCAN": 1.9e-20, "HISS": 1.5e-20, "r²SCAN": 1.8e-16}, "its_range_among_the_hybrids_in_decades": 3.1, "in_HSE06": {"coupling_eV_per_u½Å": 0.0033, "coupling_taken_at": "Cr_In(0)", "Sommerfeld_factor_at_300_K": 7.3, "coefficient_at_300_K_cm³_per_s": 4.2e-10, "cross_section_cm²": {"150 K": 2.2e-17, "450 K": 1.8e-17}, "its_activation_energy_near_300_K_eV": 0.0}}, "hole_capture": {"reaction": "Cr_In(0) + h⁺ → Cr_In(+1)", "centre": "neutral", "energy_released_eV": {"HSE06": 1.0, "DD-r²SCAN": 1.18, "HISS": 1.06, "r²SCAN": 0.74}, "barrier_rests_on_an_extended_curve_in": "HSE06, DD-r²SCAN, HISS and r²SCAN", "barrier_on_the_curves_eV": {"HSE06": 0.01, "DD-r²SCAN": 0.02, "HISS": 0.0, "r²SCAN": 0.0}, "Marcus's_barrier_eV": {"HSE06": 0.0, "DD-r²SCAN": 0.01, "HISS": 0.0, "r²SCAN": 0.0}, "emitted_light_eV": {"HSE06": 0.14, "DD-r²SCAN": 0.27, "HISS": 0.07}, "absorbed_light_that_frees_the_carrier_eV": {"HSE06": 1.93, "DD-r²SCAN": 2.16, "HISS": 2.12, "r²SCAN": 1.52}, "doubts_on_the_cross_section": "A value over 8.5e-15 cm² passes what s-wave scattering allows at 300 K, so it only shows that the capture is very fast.", "direct_multiphonon_cross_section_at_300_K_cm²": {"HSE06": 1.7e-14, "DD-r²SCAN": 1.2e-14, "HISS": 1.9e-14, "r²SCAN": 1.8e-14}, "its_range_among_the_hybrids_in_decades": 0.2, "in_HSE06": {"coupling_eV_per_u½Å": 0.035, "coupling_taken_at": "Cr_In(+1)", "Sommerfeld_factor_at_300_K": 1.0, "coefficient_at_300_K_cm³_per_s": 9e-08, "cross_section_cm²": {"150 K": 2.5e-14, "450 K": 1.3e-14}, "its_activation_energy_near_300_K_eV": -0.02}}, "agreement_between_methods": {"the_level_lies": {"in the gap's lower half": "HSE06, DD-r²SCAN, HISS and r²SCAN"}, "the_lower_barrier_on_the_curves_is": {"the hole's": "HSE06, DD-r²SCAN and HISS", "neither, within 0.05 eV or both too high": "r²SCAN"}, "the_electron's_capture_is": {"inverted": "HSE06, DD-r²SCAN, HISS and r²SCAN"}, "the_hole's_capture_is": {"inverted": "HSE06, DD-r²SCAN, HISS and r²SCAN"}, "range_of_λ_among_the_hybrids_as_percent_of_its_mean": 14}, "atoms_in_HSE06": {"orbital_that_takes_the_carrier": "By Löwdin's projections at x = 0.5 and one k-point, which can make like atoms differ, it has 75% on Cr1 (mostly d), and 1% on the half of the atoms that is furthest from the defect.", "bonds_and_near_distances_that_change_most_Å_from_+1_to_0": ["O1–Cr1 1.918 → 2.048", "O2–Cr1 1.922 → 2.048", "O3–Cr1 1.947 → 2.048", "O4–Cr1 1.950 → 2.048", "In1–O1 2.308 → 2.225", "O2–In2 2.307 → 2.225"], "columns": "atom | place at x = 0, in Å from the defect's middle | move to x = 1, in Å | moments at x = 0 and 1, in μB | Bader charges likewise", "nearest_atoms": ["Cr1 | 0.00 0.00 0.00 | 0.00 0.00 0.00 | 1.98 2.84 | 2.17 1.93", "O1 | -1.22 0.77 -1.27 | -0.07 0.11 -0.06 | -0.02 0.01 | -1.25 -1.30", "O2 | 1.22 -0.77 1.27 | 0.07 -0.10 0.06 | -0.02 0.01 | -1.25 -1.30", "O3 | 0.79 -1.26 -1.25 | 0.08 -0.07 -0.04 | -0.01 0.01 | -1.26 -1.30", "O4 | -0.79 1.26 1.26 | -0.08 0.07 0.04 | -0.01 0.01 | -1.26 -1.30", "O5 | -1.31 -1.28 0.84 | -0.02 -0.01 0.03 | 0.01 0.01 | -1.27 -1.30", "O6 | 1.31 1.28 -0.84 | 0.02 0.01 -0.03 | 0.01 0.01 | -1.27 -1.30", "In1 | -2.51 2.16 0.03 | 0.01 0.00 -0.01 | 0.00 0.01 | 1.97 1.97", "In2 | 2.52 -2.16 -0.03 | -0.01 0.00 0.01 | 0.00 0.01 | 1.97 1.97"]}, "curves_in_HSE06": {"columns": "x | Q in u½Å | the cell's energy in eV above its own minimum, of Cr_In(+1) | of Cr_In(0). Brackets mark a point that the curve leaves out, as one charge's electrons are changing their state there or before it, and a dash one that wasn't obtained.", "points": ["-1.72 | -2.59 | 2.624 | –", "-1.29 | -1.95 | 1.420 | (3.470)", "-0.87 | -1.32 | 0.618 | 2.638", "-0.45 | -0.67 | 0.153 | 1.523", "0.00 | 0.00 | 0.000 | 0.708", "0.25 | 0.38 | 0.045 | 0.392", "0.50 | 0.75 | 0.175 | 0.171", "0.75 | 1.13 | 0.377 | 0.042", "1.00 | 1.51 | 0.638 | 0.000", "1.45 | 2.19 | (1.166) | 0.133", "1.97 | 2.96 | – | 0.589", "2.51 | 3.78 | – | 1.389", "3.08 | 4.65 | – | 2.587"]}, "host_crystal": {"primitive_cell_Å": ["5.0785 5.0785 5.0785", "5.0785 -5.0785 -5.0785", "-5.0785 5.0785 -5.0785"], "supercell_matrix": [[-1, 1, 0], [-1, -1, -2], [-1, -2, -1]], "nearest_image_Å": 14.4, "means_over_directions_in_r²SCAN": {"optical_permittivity": 4.31, "static_permittivity": 10.5, "mean_longitudinal_optical_phonon_meV": 70}, "masses_of_one_band_and_valley_in_HSE06": {"electron": {"density_of_states": 0.22, "harmonic_mean": 0.22}, "hole": {"density_of_states": 5.0, "harmonic_mean": 4.4}}}, "notes_on_the_results": {"notes_with_values_in_HSE06_unless_they_name_another_method": ["This Cr_In(+1) lies 0.20 eV above the lowest that was found at that charge, which lies on site 2 of In's 2 kinds (6 O at a mean 2.19 Å in the crystal). The level between the two charges' lowest states, which needs a change of site, is at 1.20 eV from the valence band's edge."]}, "run_times": ["HSE06 relaxation and search for lower electronic states in our DFT code, 4 runs (160 atoms): 28 to 52 s each on one H100.", "HSE06 in our DFT code: both charges' relaxations, the points of both curves, and the searches for lower electronic states (160 atoms): 322 s on one H100.", "HSE06 relaxation of the perfect supercell, and band edges in the primitive cell, in our DFT code (160 atoms): 18 s on one H200.", "HSE06 electron–phonon couplings with the band edges in our DFT code (160 atoms): 339 s on one H100.", "DD-r²SCAN in our DFT code: both charges' relaxations, the points of both curves, and the searches for lower electronic states (160 atoms): 379 s on one H100.", "DD-r²SCAN relaxation of the perfect supercell, and band edges in the primitive cell, in our DFT code (160 atoms): 17 s on one H100.", "HISS in our DFT code: both charges' relaxations, the points of both curves, and the searches for lower electronic states (160 atoms): 394 s on one H100.", "HISS relaxation of the perfect supercell, and band edges in the primitive cell, in our DFT code (160 atoms): 38 s on one H200.", "r²SCAN in our DFT code: both charges' relaxations, the points of both curves, and the searches for lower electronic states (160 atoms): 1,494 s on 32 vCPUs (Intel Xeon).", "r²SCAN relaxation of the perfect supercell, and band edges in the primitive cell, in our DFT code (160 atoms): 28 s on 32 vCPUs (AMD EPYC)."]}